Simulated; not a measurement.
{"formula": "CaAg2In", "space_group": "Fm-3m", "property": "Bader charges", "method": {"name": "r²SCAN, with Bader's analysis of the density", "program": "our DFT code", "known_error": "In our tests on over 100 crystals, our DFT code's and VASP's mean charges of an element differed by 0.01 e in the median, and by about 0.3 e at most, in perchlorates, where our DFT code's match a calculation with all the electrons."}, "notes": ["A Bader charge is not an oxidation state: in a salt it's usually smaller, and in an alloy it also counts how the atoms share the space.", "Our own script averages the atoms' charges, and gives any maximum of the density on a bond between two like atoms of a non-metal or metalloid to those atoms.", "Electrons between the atoms, as in an electride, count as an atom's unless the density has a maximum there."], "structure": {"cell": {"a": 7.003}, "sites": [["Ca", "4a", 0, 0, 0], ["Ag", "8c", 0.25, 0.25, 0.25], ["In", "4b", 0.5, 0.5, 0.5]], "relaxed_in": "r²SCAN", "starting_structure": "a calculated one from the Alexandria database"}, "values": {"mean_charges_e": {"Ca": 1.36, "Ag": -0.64, "In": -0.09}, "mean_basin_volumes_Å3": {"Ca": 13.2, "Ag": 24.2, "In": 24.2}}, "ground_state": {"method": "r²SCAN", "program": "our DFT code", "energy_above_hull_meV_per_atom": 31, "magnetic_order": "none"}, "run_times": {"this_property": ["Our DFT code, r²SCAN single point with Bader charges (4 atoms, 14×14×14 k-mesh): 10 s on 4 vCPUs (AMD EPYC)."]}}